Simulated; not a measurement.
{"material": "ScB₂ on Ge(111)", "family": "metallic compounds on silicon and germanium", "design": {"semiconductor": "Ge", "face": "(111)", "contact": "ScB2"}, "name": "ScB₂ on Ge(111)", "semiconductor": "Ge", "semiconductor_face": "(111)", "contact": "ScB2", "contact_structure": "relaxed from COD 1510831", "contact_space_group": "P6/mmm", "spin": "none, so any magnetic order is left out", "terminating_element": null, "segregated_element": null, "method": "Periodic cells of alternating semiconductor and contact, each with two interfaces and its own orientation of the contact, which takes the strain. The learned potential PET-MAD chose each cell's endings and arrangement. Our DFT code then relaxed all but the semiconductor's middle in r²SCAN (PAW, 480 eV). A barrier joins r²SCAN's Fermi level to the bulk's HSE06 band edges through the electrostatic potential in that middle, with spin–orbit coupling in the valence edge. It and the interface energy are means of the cell's two interfaces. The interface energy is against the bulk semiconductor and the strained contact, whose strain energy is the learned potential's, at the chemical potentials given, which are in the middle of any range that is left free, and against the pure element for any added atoms. That with no reservoir has each cell at the potentials that favour it least, of those that the two crystals allow. A relaxation has settled once its forces are under 0.12 eV/Å and the next step promises under 0.03 eV, or once they are under 0.35 eV/Å and two steps have gained under 0.03 eV.", "check_against_measurements": {"summary": "This method failed its comparison with measurements on such contacts. Against published barriers of 12 compound contacts on Si and Ge, half of them sputtered nitrides and most with one reading, it was 0.30 eV off (root mean square). The difference between two contacts was 0.36 eV off, which is worse than the 0.26 eV of predicting none, and had the right sign in only 7 of 18 pairs that differ by 0.2 eV or more. Three of the nitrides, including the worst miss, had an amorphous layer at the interface, which the calculation lacks, but it fails without them too. SiGe and interface energies are unchecked. So these values are this method's, and aren't known to be a real contact's.", "properties": {}}, "known_limit": "In the comparison with measurements, six of the seven contacts on Ge whose electron barriers were calculated under 0.35 eV measure 0.49 to 0.60 eV. So a low calculated electron barrier on Ge, or a high one for holes, is probably not a real contact's.", "notes": ["every interface is clean and at 0 K; the search lets the outer 3 to 4 Å of each crystal mix, which for a reactive metal can take up most or all of the contact, as that may be only 11 Å thick", "the search is short and can miss the lowest arrangement, and the barriers have no image lowering or band bending", "the k-mesh is shifted to leave out the zone's centre, so states at a band's very edge aren't sampled; a negative barrier means that the Fermi level lies in the band, and its size is rough", "VASP supplied the band edges' small steps from the k-mesh to the true extrema, and the spin–orbit shift"], "caution": "Some of these results are doubtful; see the notes after them.", "electron_barrier_eV": 0.34, "hole_barrier_eV": 0.31, "hse06_band_gap_eV": 0.65, "interface_energy_J_per_m2": 1.5, "interface_energy_with_no_reservoir_J_per_m2": 2.93, "values_are": "means over the cells", "cells_without_a_result": 0, "barrier_standard_error_eV": 0.16, "barrier_standard_error_is": "from these cells' scatter", "chemical_potentials_against_the_elements_eV": {"Ge": 0.0, "Sc": -1.37, "B": -0.69}, "cells": [{"contact_face": "(0001)", "contact_strains_percent": [-2.5, -2.5], "area_angstrom2": 97.6, "formula": "B96Ge108Sc61", "electron_barrier_eV": 0.35, "hole_barrier_eV": 0.3, "interface_energy_J_per_m2": 1.39, "depth_of_the_deepest_atom_whose_bonding_differs_from_the_bulks_angstrom": 4.1, "k_mesh": [4, 4, 1], "largest_force_eV_per_angstrom": 0.086, "relaxation_settled": true, "thickest_mixed_layer_angstrom": 1.1, "contact_atoms": 157, "contact_atoms_over_3.6_angstrom_from_the_semiconductors": 132, "structure_from_the_learned_potential": {"lattice_angstrom": [[-2.007, 10.427, 0.0], [-8.027, -6.951, 0.0], [3.343, 6.951, 41.639]], "species": ["B", "B", "B", "B", "B", "B", "B", "B", "B", "B", "B", "B", "B", "B", "B", "B", "B", "B", "B", "B", "B", "B", "B", "B", "Sc", "Sc", "Sc", "Sc", "Sc", "Sc", "Sc", "Sc", "Sc", "Sc", "Sc", "Sc", "Ge", "Ge", "Ge", "Ge", "Ge", "Ge", "Ge", "Ge", "Ge", "Ge", "Ge", "Sc", "Ge", "Ge", "Ge", "Ge", "Ge", "Ge", "Ge", "Ge", "Ge", "Ge", "Ge", "Ge", "Ge", "Ge", "Ge", "Ge", "Ge", "Ge", "Ge", "Ge", "Ge", "Ge", "Ge", "Ge", "Ge", "Ge", "Ge", "Ge", "Ge", "Ge", "Ge", "Ge", "Ge", "Ge", "Ge", "Ge", "Ge", "Ge", "Ge", "Ge", "Ge", "Ge", "Ge", "Ge", "Ge", "Ge", "Ge", "Ge", "Ge", "Ge", "Ge", "Ge", "Ge", "Ge", "Ge", "Ge", "Ge", "Ge", "Ge", "Ge", "Ge", "Ge", "Ge", "Ge", "Ge", "Ge", "Ge", "Ge", "Ge", "Ge", "Ge", "Ge", "Ge", "Ge", "Ge", "Ge", "Ge", "Ge", "Ge", "Ge", "Ge", "Ge", "Ge", "Ge", "Ge", "Ge", "Ge", "Ge", "Ge", "Ge", "Ge", "Ge", "Ge", "Ge", "Ge", "Ge", "Ge", "Sc", "Sc", "Sc", "Sc", "Sc", "Sc", "Sc", "Sc", "Sc", "Sc", "Sc", "Sc", "B", "B", "B", "B", "B", "B", "B", "B", "B", "B", "B", "B", "B", "B", "B", "B", "B", "B", "B", "B", "B", "B", "B", "B", "Sc", "Sc", "Sc", "Sc", "Sc", "Sc", "Sc", "Sc", "Sc", "Sc", "Sc", "Sc", "B", "B", "B", "B", "B", "B", "B", "B", "B", "B", "B", "B", "B", "B", "B", "B", "B", "B", "B", "B", "B", "B", "B", "B", "Sc", "Sc", "Sc", "Sc", "Sc", "Sc", "Sc", "Sc", "Sc", "Sc", "Sc", "Sc", "B", "B", "B", "B", "B", "B", "B", "B", "B", "B", "B", "B", "B", "B", "B", "B", "B", "B", "B", "B", "B", "B", "B", "B", "Sc", "Sc", "Sc", "Sc", "Sc", "Sc", "Sc", "Sc", "Sc", "Sc", "Sc", "Sc"], "cartesian_positions_angstrom": [[-7.685, 1.742, -15.251], [-5.675, -0.588, -15.252], [-4.663, 2.318, -15.25], [-6.007, 1.157, -15.246], [-2.998, 1.742, -15.22], [-7.004, -1.742, -15.221], [-9.028, 0.566, -15.222], [-5.009, 4.068, -15.223], [-8.019, 3.47, -15.22], [-3.985, -1.164, -15.223], [-4.0, 6.949, -15.202], [-3.671, 5.233, -15.2], [-3.646, -2.904, -15.201], [-2.68, 8.094, -15.198], [-8.678, -1.161, -15.196], [-2.665, 0.004, -15.195], [-6.682, 4.628, -15.197], [-1.007, -0.572, -15.186], [-5.003, -4.075, -15.187], [-1.979, 4.643, -15.188], [-8.014, -4.636, -15.183], [-7.693, -6.363, -15.166], [-6.68, -3.494, -15.168], [-1.645, 2.901, -15.168], [-9.386, 2.276, -13.533], [-3.352, 3.53, -13.534], [-5.282, -2.326, -13.534], [-4.386, 0.54, -13.509], [-7.354, 0.065, -13.512], [-6.281, 2.876, -13.507], [-1.406, 1.19, -13.389], [-8.285, -2.84, -13.393], [-6.329, -5.295, -13.388], [-5.365, 5.817, -13.393], [-2.332, 6.339, -13.388], [-2.296, -1.724, -13.388], [-3.781, 2.072, -11.394], [-6.336, -1.226, -11.398], [-7.904, 2.634, -11.39], [-8.019, -4.626, -11.346], [-4.028, 6.949, -11.163], [-8.829, -0.125, -11.136], [-3.482, -0.654, -11.137], [-5.677, 4.256, -11.141], [-5.686, -3.7, -11.083], [-0.345, -0.157, -11.084], [-1.961, 3.881, -11.085], [-6.006, 1.156, -10.345], [-8.173, -0.022, -8.699], [-3.904, -0.122, -8.7], [-5.954, 3.629, -8.706], [-4.008, 6.952, -8.688], [-5.958, -3.513, -8.63], [-1.992, 3.545, -8.633], [-0.053, -0.026, -8.631], [-2.013, 1.194, -7.81], [-7.985, -2.32, -7.81], [-8.04, 4.608, -7.812], [-6.01, 1.165, -7.77], [-2.06, 8.119, -7.764], [-3.969, 4.683, -7.761], [-3.985, -2.371, -7.76], [-8.027, -2.317, -5.325], [-2.007, 8.11, -5.325], [-6.02, 1.158, -5.325], [-8.027, 4.634, -5.325], [-2.007, 1.158, -5.325], [-4.013, 4.634, -5.325], [-4.013, -2.317, -5.325], [-6.02, -1.158, -4.506], [-8.027, 2.317, -4.506], [-4.013, 2.317, -4.506], [-6.02, 5.793, -4.506], [-8.027, -4.634, -4.506], [-2.007, 5.793, -4.506], [-2.007, -1.158, -4.506], [-6.02, -1.158, -2.048], [-8.027, 2.317, -2.048], [-4.013, 2.317, -2.048], [-6.02, 5.793, -2.048], [-8.027, -4.634, -2.048], [-2.007, 5.793, -2.048], [-2.007, -1.158, -2.048], [-4.013, 0.0, -1.229], [-6.02, 3.476, -1.229], [-2.007, 3.476, -1.229], [-4.013, 6.951, -1.229], [-6.02, -3.476, -1.229], [-8.027, 0.0, -1.229], [-2.007, 10.427, -1.229], [-4.013, 0.0, 1.229], [-6.02, 3.476, 1.229], [-2.007, 3.476, 1.229], [-4.013, 6.951, 1.229], [-6.02, -3.476, 1.229], [-8.027, 0.0, 1.229], [0.0, 0.0, 1.229], [-2.007, 1.158, 2.048], [-4.013, 4.634, 2.048], [-8.027, -2.317, 2.048], [-2.007, 8.11, 2.048], [-4.013, -2.317, 2.048], [-6.02, 1.158, 2.048], [-8.027, 4.634, 2.048], [-2.007, 1.158, 4.506], [-4.013, 4.634, 4.506], [-8.027, -2.317, 4.506], [-2.007, 8.11, 4.506], [-4.013, -2.317, 4.506], [-6.02, 1.158, 4.506], [-8.027, 4.634, 4.506], [-8.027, -4.634, 5.325], [-2.007, 5.793, 5.325], [-6.02, -1.158, 5.325], [-8.027, 2.317, 5.325], [-2.007, -1.158, 5.325], [-4.013, 2.317, 5.325], [-6.02, 5.793, 5.325], [-8.031, -4.633, 7.747], [-1.924, 5.814, 7.787], [-2.072, -1.096, 7.785], [-6.05, 5.708, 7.788], [-7.975, 2.284, 7.813], [-6.019, -1.092, 7.813], [-4.076, 2.288, 7.814], [-4.018, 6.951, 8.339], [-10.01, 3.457, 8.478], [-2.044, 3.459, 8.486], [-6.023, -3.439, 8.485], [-7.983, 0.025, 8.828], [-4.059, 0.029, 8.83], [-6.026, 3.425, 8.834], [-4.013, 6.951, 10.705], [-9.894, 3.448, 10.895], [-2.1, 3.36, 10.907], [-6.075, -3.344, 10.906], [-7.85, 0.103, 11.421], [-4.19, 0.093, 11.422], [-6.021, 3.277, 11.432], [-8.023, 4.829, 11.753], [-1.842, 1.038, 11.752], [-8.21, -2.403, 11.752], [-2.157, 8.104, 11.782], [-3.935, -2.454, 11.784], [-3.943, 4.77, 11.786], [-6.015, 1.153, 13.774], [-4.008, 6.946, 13.878], [-8.021, -4.64, 13.884], [-5.004, -4.067, 13.968], [-2.005, 4.633, 13.971], [-1.001, -0.588, 13.971], [-6.976, -1.718, 14.014], [-3.049, 1.753, 14.018], [-8.015, 3.421, 14.017], [-8.985, 0.539, 14.059], [-3.996, -1.114, 14.062], [-5.058, 4.032, 14.066], [-6.681, -3.492, 15.678], [-1.657, 2.893, 15.681], [-7.691, -6.376, 15.68], [-2.344, 6.357, 15.697], [-2.323, -1.75, 15.697], [-5.346, 5.797, 15.698], [-5.335, -2.329, 15.708], [-9.365, 2.303, 15.709], [-8.348, -2.91, 15.707], [-6.356, -5.224, 15.708], [-3.339, 3.478, 15.71], [-1.329, 1.16, 15.708], [-8.677, -1.185, 15.712], [-6.702, 4.627, 15.714], [-7.667, 1.716, 15.716], [-2.656, 0.01, 15.714], [-7.326, -0.006, 15.716], [-5.675, -0.567, 15.716], [-4.355, 0.592, 15.717], [-6.358, 2.865, 15.717], [-4.695, 2.301, 15.718], [-2.674, 8.095, 15.72], [-3.662, -2.906, 15.721], [-3.674, 5.215, 15.722], [-4.001, -1.16, 17.506], [-5.012, 4.053, 17.506], [-6.011, 1.154, 17.523], [-7.012, -1.746, 17.503], [-8.018, -4.638, 17.498], [-5.011, -4.059, 17.502], [-8.023, 3.472, 17.504], [-9.021, 0.571, 17.506], [-1.997, 4.629, 17.502], [-2.999, 1.739, 17.504], [-0.994, -0.581, 17.502], [-4.005, 6.948, 17.508], [-3.669, -2.903, 19.283], [-4.671, 2.312, 19.285], [-5.675, -0.587, 19.284], [-6.679, -3.483, 19.28], [-7.682, -6.378, 19.281], [-6.68, 4.628, 19.283], [-7.683, 1.731, 19.285], [-8.685, -1.166, 19.283], [-1.661, 2.89, 19.281], [-2.665, -0.006, 19.283], [-2.665, 8.103, 19.283], [-3.669, 5.206, 19.283], [-2.331, -1.744, 19.283], [-3.335, 3.47, 19.284], [-4.337, 0.573, 19.286], [-5.341, -2.323, 19.283], [-6.346, -5.22, 19.282], [-5.342, 5.787, 19.283], [-6.346, 2.892, 19.286], [-7.349, -0.008, 19.285], [-8.351, -2.903, 19.282], [-1.328, 1.153, 19.282], [-9.355, 2.311, 19.284], [-2.331, 6.365, 19.283], [-4.004, -1.16, 21.073], [-5.007, 4.053, 21.073], [-6.01, 1.157, 21.073], [-7.013, -1.741, 21.072], [-8.017, -4.636, 21.071], [-5.008, -4.057, 21.071], [-8.017, 3.474, 21.073], [-9.02, 0.577, 21.072], [-1.997, 4.631, 21.072], [-3.0, 1.736, 21.073], [-0.994, -0.58, 21.072], [-4.004, 6.948, 21.072], [-3.67, -2.901, 22.855], [-4.671, 2.312, 22.861], [-5.675, -0.583, 22.857], [-6.678, -3.48, 22.856], [-7.68, -6.375, 22.855], [-6.677, 4.63, 22.857], [-7.679, 1.735, 22.857], [-8.683, -1.165, 22.855], [-1.662, 2.89, 22.857], [-2.667, -0.003, 22.857], [-2.664, 8.105, 22.854], [-3.668, 5.206, 22.857], [-2.333, -1.741, 22.855], [-3.334, 3.47, 22.86], [-4.338, 0.576, 22.86], [-5.342, -2.322, 22.858], [-6.344, -5.216, 22.858], [-5.342, 5.787, 22.857], [-6.343, 2.893, 22.86], [-7.345, -0.004, 22.857], [-8.35, -2.901, 22.858], [-1.329, 1.156, 22.857], [-9.353, 2.315, 22.855], [-2.33, 6.366, 22.855], [-4.014, -1.154, 24.643], [-5.006, 4.051, 24.653], [-6.006, 1.162, 24.653], [-7.012, -1.737, 24.643], [-8.018, -4.633, 24.642], [-5.007, -4.055, 24.642], [-8.008, 3.484, 24.643], [-9.013, 0.58, 24.628], [-1.994, 4.624, 24.643], [-3.004, 1.74, 24.653], [-0.997, -0.573, 24.628], [-4.007, 6.946, 24.628]]}, "structure_relaxed_in_r2scan": {"lattice_angstrom": [[-2.007, 10.427, 0.0], [-8.027, -6.951, 0.0], [3.341, 6.946, 41.603]], "species": ["B", "B", "B", "B", "B", "B", "B", "B", "B", "B", "B", "B", "B", "B", "B", "B", "B", "B", "B", "B", "B", "B", "B", "B", "Sc", "Sc", "Sc", "Sc", "Sc", "Sc", "Sc", "Sc", "Sc", "Sc", "Sc", "Sc", "Ge", "Ge", "Ge", "Ge", "Ge", "Ge", "Ge", "Ge", "Ge", "Ge", "Ge", "Sc", "Ge", "Ge", "Ge", "Ge", "Ge", "Ge", "Ge", "Ge", "Ge", "Ge", "Ge", "Ge", "Ge", "Ge", "Ge", "Ge", "Ge", "Ge", "Ge", "Ge", "Ge", "Ge", "Ge", "Ge", "Ge", "Ge", "Ge", "Ge", "Ge", "Ge", "Ge", "Ge", "Ge", "Ge", "Ge", "Ge", "Ge", "Ge", "Ge", "Ge", "Ge", "Ge", "Ge", "Ge", "Ge", "Ge", "Ge", "Ge", "Ge", "Ge", "Ge", "Ge", "Ge", "Ge", "Ge", "Ge", "Ge", "Ge", "Ge", "Ge", "Ge", "Ge", "Ge", "Ge", "Ge", "Ge", "Ge", "Ge", "Ge", "Ge", "Ge", "Ge", "Ge", "Ge", "Ge", "Ge", "Ge", "Ge", "Ge", "Ge", "Ge", "Ge", "Ge", "Ge", "Ge", "Ge", "Ge", "Ge", "Ge", "Ge", "Ge", "Ge", "Ge", "Ge", "Ge", "Ge", "Ge", "Sc", "Sc", "Sc", "Sc", "Sc", "Sc", "Sc", "Sc", "Sc", "Sc", "Sc", "Sc", "B", "B", "B", "B", "B", "B", "B", "B", "B", "B", "B", "B", "B", "B", "B", "B", "B", "B", "B", "B", "B", "B", "B", "B", "Sc", "Sc", "Sc", "Sc", "Sc", "Sc", "Sc", "Sc", "Sc", "Sc", "Sc", "Sc", "B", "B", "B", "B", "B", "B", "B", "B", "B", "B", "B", "B", "B", "B", "B", "B", "B", "B", "B", "B", "B", "B", "B", "B", "Sc", "Sc", "Sc", "Sc", "Sc", "Sc", "Sc", "Sc", "Sc", "Sc", "Sc", "Sc", "B", "B", "B", "B", "B", "B", "B", "B", "B", "B", "B", "B", "B", "B", "B", "B", "B", "B", "B", "B", "B", "B", "B", "B", "Sc", "Sc", "Sc", "Sc", "Sc", "Sc", "Sc", "Sc", "Sc", "Sc", "Sc", "Sc"], "cartesian_positions_angstrom": [[-7.684, 1.741, -15.235], [-5.674, -0.581, -15.236], [-4.665, 2.32, -15.235], [-6.008, 1.159, -15.207], [-2.998, 1.74, -15.206], [-7.011, -1.736, -15.209], [-9.025, 0.574, -15.21], [-5.005, 4.066, -15.208], [-8.015, 3.477, -15.206], [-3.991, -1.161, -15.209], [-4.002, 6.954, -15.182], [-3.666, 5.236, -15.188], [-3.649, -2.904, -15.201], [-2.681, 8.101, -15.195], [-8.681, -1.155, -15.197], [-2.666, 0.003, -15.196], [-6.675, 4.634, -15.193], [-1.007, -0.575, -15.189], [-4.996, -4.068, -15.184], [-1.984, 4.649, -15.193], [-8.014, -4.634, -15.186], [-7.683, -6.361, -15.18], [-6.681, -3.481, -15.175], [-1.652, 2.896, -15.177], [-9.393, 2.286, -13.56], [-3.337, 3.524, -13.558], [-5.295, -2.334, -13.561], [-4.38, 0.536, -13.516], [-7.364, 0.06, -13.515], [-6.283, 2.884, -13.517], [-1.385, 1.172, -13.429], [-8.305, -2.849, -13.435], [-6.32, -5.267, -13.432], [-5.356, 5.804, -13.408], [-2.329, 6.353, -13.414], [-2.305, -1.723, -13.414], [-3.831, 2.106, -11.402], [-6.272, -1.2, -11.4], [-7.916, 2.556, -11.405], [-8.01, -4.629, -11.362], [-4.018, 6.943, -11.123], [-8.901, -0.083, -11.128], [-3.501, -0.719, -11.125], [-5.645, 4.276, -11.128], [-5.7, -3.677, -11.082], [-0.31, -0.159, -11.086], [-1.968, 3.849, -11.084], [-6.003, 1.156, -10.34], [-8.179, -0.025, -8.706], [-3.896, -0.12, -8.701], [-5.952, 3.639, -8.705], [-4.007, 6.957, -8.651], [-5.965, -3.499, -8.624], [-1.998, 3.535, -8.625], [-0.036, -0.023, -8.625], [-2.002, 1.186, -7.812], [-7.991, -2.319, -7.812], [-8.032, 4.617, -7.812], [-6.006, 1.163, -7.772], [-2.047, 8.123, -7.756], [-3.966, 4.68, -7.754], [-3.988, -2.365, -7.753], [-8.027, -2.317, -5.325], [-2.007, 8.11, -5.325], [-6.02, 1.158, -5.325], [-8.027, 4.634, -5.325], [-2.007, 1.158, -5.325], [-4.013, 4.634, -5.325], [-4.013, -2.317, -5.325], [-6.02, -1.158, -4.506], [-8.027, 2.317, -4.506], [-4.013, 2.317, -4.506], [-6.02, 5.793, -4.506], [-8.027, -4.634, -4.506], [-2.007, 5.793, -4.506], [-2.007, -1.158, -4.506], [-6.02, -1.158, -2.048], [-8.027, 2.317, -2.048], [-4.013, 2.317, -2.048], [-6.02, 5.793, -2.048], [-8.027, -4.634, -2.048], [-2.007, 5.793, -2.048], [-2.007, -1.158, -2.048], [-4.013, 0.0, -1.229], [-6.02, 3.476, -1.229], [-2.007, 3.476, -1.229], [-4.013, 6.951, -1.229], [-6.02, -3.476, -1.229], [-8.027, 0.0, -1.229], [-2.007, 10.427, -1.229], [-4.013, 0.0, 1.229], [-6.02, 3.476, 1.229], [-2.007, 3.476, 1.229], [-4.013, 6.951, 1.229], [-6.02, -3.476, 1.229], [-8.027, 0.0, 1.229], [0.0, 0.0, 1.229], [-2.007, 1.158, 2.048], [-4.013, 4.634, 2.048], [-8.027, -2.317, 2.048], [-2.007, 8.11, 2.048], [-4.013, -2.317, 2.048], [-6.02, 1.158, 2.048], [-8.027, 4.634, 2.048], [-2.007, 1.158, 4.506], [-4.013, 4.634, 4.506], [-8.027, -2.317, 4.506], [-2.007, 8.11, 4.506], [-4.013, -2.317, 4.506], [-6.02, 1.158, 4.506], [-8.027, 4.634, 4.506], [-8.027, -4.634, 5.325], [-2.007, 5.793, 5.325], [-6.02, -1.158, 5.325], [-8.027, 2.317, 5.325], [-2.007, -1.158, 5.325], [-4.013, 2.317, 5.325], [-6.02, 5.793, 5.325], [-8.026, -4.631, 7.752], [-1.935, 5.811, 7.789], [-2.061, -1.102, 7.79], [-6.042, 5.723, 7.791], [-7.97, 2.285, 7.812], [-6.02, -1.09, 7.814], [-4.072, 2.284, 7.814], [-4.011, 6.952, 8.356], [-9.997, 3.457, 8.469], [-2.041, 3.453, 8.473], [-6.019, -3.434, 8.479], [-7.992, 0.02, 8.813], [-4.046, 0.018, 8.819], [-6.018, 3.438, 8.815], [-4.004, 6.947, 10.73], [-9.915, 3.457, 10.894], [-2.081, 3.378, 10.899], [-6.058, -3.359, 10.906], [-7.815, 0.156, 11.407], [-4.251, 0.098, 11.417], [-5.994, 3.215, 11.408], [-8.015, 4.808, 11.771], [-1.858, 1.054, 11.773], [-8.185, -2.391, 11.771], [-2.137, 8.116, 11.775], [-3.938, -2.445, 11.785], [-3.932, 4.747, 11.78], [-6.011, 1.154, 13.834], [-4.005, 6.945, 13.921], [-8.02, -4.64, 13.957], [-5.02, -4.052, 13.99], [-1.999, 4.618, 13.998], [-0.984, -0.579, 13.996], [-6.969, -1.718, 14.039], [-3.044, 1.762, 14.04], [-8.022, 3.422, 14.04], [-8.978, 0.527, 14.066], [-3.988, -1.102, 14.07], [-5.071, 4.035, 14.066], [-6.68, -3.485, 15.691], [-1.66, 2.893, 15.689], [-7.688, -6.375, 15.695], [-2.342, 6.362, 15.682], [-2.323, -1.748, 15.686], [-5.344, 5.8, 15.68], [-5.328, -2.318, 15.71], [-9.36, 2.297, 15.707], [-8.346, -2.906, 15.717], [-6.354, -5.22, 15.716], [-3.347, 3.482, 15.71], [-1.329, 1.161, 15.716], [-8.675, -1.177, 15.712], [-6.698, 4.627, 15.716], [-7.674, 1.718, 15.713], [-2.66, 0.012, 15.714], [-7.328, -0.004, 15.723], [-5.669, -0.568, 15.722], [-4.349, 0.592, 15.729], [-6.356, 2.876, 15.733], [-4.692, 2.312, 15.711], [-2.668, 8.098, 15.716], [-3.664, -2.898, 15.72], [-3.678, 5.213, 15.719], [-3.996, -1.157, 17.505], [-5.017, 4.054, 17.504], [-6.012, 1.154, 17.511], [-7.004, -1.745, 17.504], [-8.018, -4.639, 17.506], [-5.009, -4.06, 17.504], [-8.026, 3.466, 17.501], [-9.02, 0.566, 17.507], [-1.998, 4.629, 17.5], [-3.005, 1.742, 17.505], [-0.994, -0.584, 17.503], [-4.004, 6.946, 17.507], [-3.667, -2.901, 19.284], [-4.671, 2.312, 19.286], [-5.672, -0.584, 19.284], [-6.678, -3.482, 19.275], [-7.68, -6.378, 19.276], [-6.679, 4.629, 19.283], [-7.681, 1.732, 19.283], [-8.683, -1.167, 19.281], [-1.661, 2.892, 19.277], [-2.662, -0.004, 19.28], [-2.664, 8.104, 19.283], [-3.667, 5.207, 19.282], [-2.334, -1.741, 19.273], [-3.339, 3.473, 19.281], [-4.342, 0.577, 19.282], [-5.343, -2.32, 19.281], [-6.348, -5.218, 19.282], [-5.345, 5.79, 19.274], [-6.35, 2.893, 19.285], [-7.351, -0.004, 19.284], [-8.355, -2.9, 19.284], [-1.332, 1.155, 19.283], [-9.359, 2.313, 19.282], [-2.336, 6.367, 19.276], [-4.004, -1.161, 21.062], [-5.01, 4.051, 21.059], [-6.01, 1.154, 21.061], [-7.014, -1.742, 21.059], [-8.017, -4.639, 21.063], [-5.008, -4.059, 21.06], [-8.017, 3.472, 21.061], [-9.02, 0.574, 21.058], [-1.998, 4.628, 21.061], [-3.0, 1.736, 21.059], [-0.996, -0.583, 21.058], [-4.003, 6.946, 21.062], [-3.668, -2.903, 22.838], [-4.669, 2.313, 22.844], [-5.673, -0.585, 22.841], [-6.676, -3.481, 22.838], [-7.679, -6.376, 22.839], [-6.676, 4.629, 22.838], [-7.68, 1.734, 22.839], [-8.682, -1.165, 22.837], [-1.66, 2.89, 22.839], [-2.664, -0.005, 22.835], [-2.662, 8.106, 22.839], [-3.666, 5.207, 22.838], [-2.335, -1.738, 22.834], [-3.338, 3.472, 22.838], [-4.341, 0.577, 22.842], [-5.346, -2.32, 22.834], [-6.348, -5.215, 22.838], [-5.346, 5.79, 22.838], [-6.348, 2.895, 22.84], [-7.351, -0.003, 22.841], [-8.355, -2.9, 22.841], [-1.333, 1.156, 22.84], [-9.356, 2.314, 22.83], [-2.335, 6.367, 22.831], [-4.013, -1.16, 24.617], [-5.006, 4.049, 24.622], [-6.009, 1.157, 24.619], [-7.014, -1.741, 24.619], [-8.017, -4.64, 24.618], [-5.008, -4.058, 24.618], [-8.011, 3.479, 24.62], [-9.018, 0.572, 24.603], [-1.996, 4.623, 24.619], [-3.004, 1.734, 24.622], [-0.993, -0.582, 24.604], [-4.006, 6.948, 24.601]]}}, {"contact_face": "(0001)", "contact_strains_percent": [-3.5, -3.5], "area_angstrom2": 55.8, "formula": "B56Ge62Sc37", "electron_barrier_eV": 0.07, "hole_barrier_eV": 0.58, "interface_energy_J_per_m2": 1.57, "depth_of_the_deepest_atom_whose_bonding_differs_from_the_bulks_angstrom": 4.1, "k_mesh": [4, 4, 1], "largest_force_eV_per_angstrom": 0.065, "relaxation_settled": true, "thickest_mixed_layer_angstrom": 1.3, "contact_atoms": 93, "contact_atoms_over_3.6_angstrom_from_the_semiconductors": 77, "structure_from_the_learned_potential": {"lattice_angstrom": [[8.027, 0.0, 0.0], [-4.013, 6.951, 0.0], [3.144, -2.135, 41.798]], "species": ["B", "B", "B", "B", "B", "B", "B", "B", "B", "B", "B", "B", "B", "B", "Sc", "Sc", "Sc", "Sc", "Sc", "Sc", "Sc", "Ge", "Ge", "Ge", "Ge", "Ge", "Ge", "Ge", "Sc", "Ge", "Ge", "Ge", "Ge", "Ge", "Ge", "Ge", "Ge", "Ge", "Ge", "Ge", "Ge", "Ge", "Ge", "Ge", "Ge", "Ge", "Ge", "Ge", "Ge", "Ge", "Ge", "Ge", "Ge", "Ge", "Ge", "Ge", "Ge", "Ge", "Ge", "Ge", "Ge", "Ge", "Ge", "Ge", "Ge", "Ge", "Ge", "Ge", "Ge", "Ge", "Ge", "Ge", "Ge", "Ge", "Ge", "Ge", "Ge", "Sc", "Ge", "Ge", "Ge", "Ge", "Ge", "Ge", "Ge", "Sc", "Sc", "Sc", "Sc", "Sc", "Sc", "Sc", "B", "B", "B", "B", "B", "B", "B", "B", "B", "B", "B", "B", "B", "B", "Sc", "Sc", "Sc", "Sc", "Sc", "Sc", "Sc", "B", "B", "B", "B", "B", "B", "B", "B", "B", "B", "B", "B", "B", "B", "Sc", "Sc", "Sc", "Sc", "Sc", "Sc", "Sc", "B", "B", "B", "B", "B", "B", "B", "B", "B", "B", "B", "B", "B", "B", "Sc", "Sc", "Sc", "Sc", "Sc", "Sc", "Sc"], "cartesian_positions_angstrom": [[-1.718, 4.97, -15.539], [0.585, 2.95, -15.54], [1.182, 5.955, -15.539], [0.016, 4.625, -15.532], [-0.552, 1.65, -15.527], [2.876, 5.62, -15.525], [-2.276, 6.603, -15.526], [5.156, 3.643, -15.517], [4.623, 0.663, -15.516], [2.309, 2.615, -15.517], [5.75, 1.991, -15.512], [3.442, 3.956, -15.511], [2.895, 0.975, -15.512], [-3.997, 6.941, -15.489], [-1.178, 3.38, -13.821], [1.694, 4.215, -13.816], [-0.466, 6.286, -13.814], [4.507, 5.27, -13.728], [6.355, 0.416, -13.729], [1.228, 1.244, -13.732], [4.029, 2.31, -13.698], [2.069, 5.674, -11.652], [-1.917, 5.89, -11.649], [-0.107, 2.327, -11.657], [5.405, 3.221, -11.326], [4.143, 0.665, -11.32], [2.556, 3.048, -11.321], [-3.999, 6.95, -10.935], [0.012, 4.627, -10.367], [5.926, 3.446, -8.774], [4.05, 0.111, -8.774], [2.095, 3.4, -8.772], [-4.004, 6.952, -8.508], [4.005, 4.615, -7.79], [6.023, 1.186, -7.788], [2.04, 1.154, -7.788], [0.01, 4.641, -7.765], [2.007, 1.158, -5.325], [0.0, 4.634, -5.325], [6.02, 1.158, -5.325], [4.013, 4.634, -5.325], [4.013, 2.317, -4.506], [2.007, 5.793, -4.506], [0.0, 2.317, -4.506], [-2.007, 5.793, -4.506], [4.013, 2.317, -2.048], [2.007, 5.793, -2.048], [0.0, 2.317, -2.048], [-2.007, 5.793, -2.048], [-2.007, 3.476, -1.229], [-4.013, 6.951, -1.229], [2.007, 3.476, -1.229], [0.0, 6.951, -1.229], [6.02, 3.476, 1.229], [4.013, 6.951, 1.229], [2.007, 3.476, 1.229], [0.0, 6.951, 1.229], [0.0, 4.634, 2.048], [2.007, 1.158, 2.048], [4.013, 4.634, 2.048], [6.02, 1.158, 2.048], [0.0, 4.634, 4.506], [2.007, 1.158, 4.506], [4.013, 4.634, 4.506], [6.02, 1.158, 4.506], [2.007, 5.793, 5.325], [4.013, 2.317, 5.325], [-2.007, 5.793, 5.325], [0.0, 2.317, 5.325], [2.006, 5.801, 7.773], [0.003, 2.298, 7.79], [3.983, 2.328, 7.791], [-1.99, 5.815, 7.79], [-2.011, 3.479, 8.504], [1.975, 3.374, 8.773], [0.106, 0.036, 8.772], [3.929, 0.083, 8.775], [2.005, 5.796, 10.378], [-2.006, 3.477, 10.933], [0.634, 0.24, 11.317], [3.492, 0.432, 11.319], [1.9, 2.81, 11.319], [3.94, 4.533, 11.65], [-0.055, 4.753, 11.65], [6.148, 1.147, 11.653], [2.008, 1.159, 13.699], [-2.484, 5.15, 13.73], [-0.316, 3.054, 13.73], [4.81, 2.226, 13.733], [0.332, 6.206, 13.815], [2.492, 4.136, 13.818], [7.218, 0.092, 13.817], [-2.003, 3.476, 15.485], [-1.416, 6.461, 15.507], [0.289, 1.475, 15.507], [3.144, 2.49, 15.508], [3.73, 0.85, 15.513], [1.416, 2.803, 15.512], [-3.13, 6.774, 15.513], [-0.85, 4.798, 15.521], [6.591, 1.817, 15.522], [4.302, 3.814, 15.522], [2.01, 5.793, 15.526], [0.844, 4.464, 15.534], [3.745, 5.448, 15.534], [5.455, 0.516, 15.535], [2.582, 4.14, 17.32], [-2.571, 5.134, 17.317], [7.174, 0.17, 17.32], [4.876, 2.162, 17.317], [0.289, 6.132, 17.32], [2.011, 1.164, 17.314], [-0.287, 3.146, 17.317], [0.865, 4.47, 19.103], [3.733, 5.463, 19.102], [5.452, 0.499, 19.103], [3.159, 2.484, 19.102], [-1.428, 6.457, 19.102], [0.293, 1.491, 19.102], [-2.001, 3.477, 19.102], [1.438, 2.815, 19.103], [4.305, 3.809, 19.103], [2.012, 5.795, 19.102], [3.732, 0.83, 19.103], [-0.854, 4.802, 19.103], [-3.147, 6.788, 19.103], [6.599, 1.822, 19.103], [2.585, 4.145, 20.899], [-2.575, 5.138, 20.899], [7.172, 0.172, 20.898], [4.878, 2.159, 20.899], [0.292, 6.131, 20.899], [2.012, 1.166, 20.9], [-0.282, 3.152, 20.899], [0.867, 4.472, 22.69], [3.734, 5.466, 22.69], [5.454, 0.5, 22.69], [3.16, 2.486, 22.691], [-1.427, 6.459, 22.69], [0.293, 1.494, 22.69], [-2.0, 3.479, 22.69], [1.439, 2.818, 22.69], [4.307, 3.812, 22.69], [2.014, 5.798, 22.69], [3.733, 0.831, 22.691], [-0.854, 4.804, 22.691], [-3.148, 6.79, 22.691], [6.6, 1.824, 22.69], [2.588, 4.15, 24.479], [-2.57, 5.144, 24.483], [7.172, 0.175, 24.485], [4.88, 2.158, 24.479], [0.294, 6.128, 24.482], [2.009, 1.169, 24.479], [-0.286, 3.156, 24.482]]}, "structure_relaxed_in_r2scan": {"lattice_angstrom": [[8.027, 0.0, 0.0], [-4.013, 6.951, 0.0], [3.139, -2.136, 41.761]], "species": ["B", "B", "B", "B", "B", "B", "B", "B", "B", "B", "B", "B", "B", "B", "Sc", "Sc", "Sc", "Sc", "Sc", "Sc", "Sc", "Ge", "Ge", "Ge", "Ge", "Ge", "Ge", "Ge", "Sc", "Ge", "Ge", "Ge", "Ge", "Ge", "Ge", "Ge", "Ge", "Ge", "Ge", "Ge", "Ge", "Ge", "Ge", "Ge", "Ge", "Ge", "Ge", "Ge", "Ge", "Ge", "Ge", "Ge", "Ge", "Ge", "Ge", "Ge", "Ge", "Ge", "Ge", "Ge", "Ge", "Ge", "Ge", "Ge", "Ge", "Ge", "Ge", "Ge", "Ge", "Ge", "Ge", "Ge", "Ge", "Ge", "Ge", "Ge", "Ge", "Sc", "Ge", "Ge", "Ge", "Ge", "Ge", "Ge", "Ge", "Sc", "Sc", "Sc", "Sc", "Sc", "Sc", "Sc", "B", "B", "B", "B", "B", "B", "B", "B", "B", "B", "B", "B", "B", "B", "Sc", "Sc", "Sc", "Sc", "Sc", "Sc", "Sc", "B", "B", "B", "B", "B", "B", "B", "B", "B", "B", "B", "B", "B", "B", "Sc", "Sc", "Sc", "Sc", "Sc", "Sc", "Sc", "B", "B", "B", "B", "B", "B", "B", "B", "B", "B", "B", "B", "B", "B", "Sc", "Sc", "Sc", "Sc", "Sc", "Sc", "Sc"], "cartesian_positions_angstrom": [[-1.711, 4.966, -15.534], [0.586, 2.957, -15.536], [1.18, 5.952, -15.533], [0.015, 4.623, -15.521], [-0.554, 1.654, -15.52], [2.881, 5.613, -15.52], [-2.267, 6.604, -15.52], [5.164, 3.639, -15.505], [4.619, 0.656, -15.51], [2.311, 2.62, -15.515], [5.756, 1.99, -15.518], [3.451, 3.954, -15.507], [2.898, 0.973, -15.509], [-3.992, 6.941, -15.484], [-1.172, 3.383, -13.83], [1.696, 4.217, -13.842], [-0.461, 6.28, -13.816], [4.53, 5.268, -13.763], [6.355, 0.392, -13.776], [1.218, 1.257, -13.785], [4.036, 2.3, -13.707], [2.069, 5.671, -11.67], [-1.919, 5.855, -11.632], [-0.097, 2.308, -11.666], [5.435, 3.221, -11.294], [4.143, 0.637, -11.3], [2.538, 3.048, -11.297], [-3.995, 6.938, -10.929], [0.002, 4.625, -10.397], [5.916, 3.444, -8.757], [4.045, 0.127, -8.756], [2.092, 3.406, -8.764], [-4.017, 6.951, -8.5], [3.995, 4.618, -7.786], [6.014, 1.195, -7.78], [2.024, 1.16, -7.787], [-0.005, 4.655, -7.786], [2.007, 1.158, -5.325], [0.0, 4.634, -5.325], [6.02, 1.158, -5.325], [4.013, 4.634, -5.325], [4.013, 2.317, -4.506], [2.007, 5.793, -4.506], [0.0, 2.317, -4.506], [-2.007, 5.793, -4.506], [4.013, 2.317, -2.048], [2.007, 5.793, -2.048], [0.0, 2.317, -2.048], [-2.007, 5.793, -2.048], [-2.007, 3.476, -1.229], [-4.013, 6.951, -1.229], [2.007, 3.476, -1.229], [0.0, 6.951, -1.229], [6.02, 3.476, 1.229], [4.013, 6.951, 1.229], [2.007, 3.476, 1.229], [0.0, 6.951, 1.229], [0.0, 4.634, 2.048], [2.007, 1.158, 2.048], [4.013, 4.634, 2.048], [6.02, 1.158, 2.048], [0.0, 4.634, 4.506], [2.007, 1.158, 4.506], [4.013, 4.634, 4.506], [6.02, 1.158, 4.506], [2.007, 5.793, 5.325], [4.013, 2.317, 5.325], [-2.007, 5.793, 5.325], [0.0, 2.317, 5.325], [2.017, 5.773, 7.787], [0.012, 2.282, 7.781], [4.001, 2.316, 7.788], [-1.982, 5.808, 7.788], [-1.997, 3.476, 8.501], [1.981, 3.351, 8.757], [0.11, 0.033, 8.757], [3.937, 0.07, 8.763], [2.019, 5.798, 10.401], [-2.012, 3.486, 10.932], [0.599, 0.251, 11.298], [3.501, 0.426, 11.301], [1.892, 2.838, 11.306], [3.942, 4.572, 11.64], [-0.051, 4.754, 11.675], [6.132, 1.164, 11.674], [2.004, 1.171, 13.714], [-2.504, 5.154, 13.773], [-0.314, 3.081, 13.786], [4.823, 2.213, 13.797], [0.331, 6.206, 13.85], [2.49, 4.141, 13.828], [7.211, 0.09, 13.839], [-2.007, 3.481, 15.494], [-1.424, 6.468, 15.518], [0.285, 1.481, 15.528], [3.143, 2.497, 15.52], [3.729, 0.851, 15.525], [1.422, 2.814, 15.519], [-3.137, 6.783, 15.514], [-0.854, 4.809, 15.53], [6.595, 1.817, 15.53], [4.294, 3.818, 15.529], [2.013, 5.799, 15.53], [0.848, 4.47, 15.542], [3.738, 5.456, 15.544], [5.455, 0.514, 15.546], [2.58, 4.139, 17.328], [-2.574, 5.135, 17.323], [7.173, 0.168, 17.324], [4.874, 2.16, 17.321], [0.29, 6.134, 17.324], [2.008, 1.164, 17.31], [-0.286, 3.148, 17.319], [0.864, 4.472, 19.107], [3.731, 5.465, 19.105], [5.453, 0.502, 19.104], [3.157, 2.485, 19.106], [-1.429, 6.458, 19.1], [0.291, 1.493, 19.108], [-2.002, 3.479, 19.1], [1.434, 2.818, 19.098], [4.302, 3.812, 19.103], [2.009, 5.799, 19.099], [3.727, 0.835, 19.108], [-0.858, 4.806, 19.107], [-3.151, 6.793, 19.104], [6.596, 1.826, 19.107], [2.584, 4.142, 20.888], [-2.577, 5.134, 20.884], [7.17, 0.17, 20.891], [4.877, 2.156, 20.888], [0.29, 6.128, 20.888], [2.011, 1.164, 20.885], [-0.282, 3.151, 20.891], [0.866, 4.472, 22.671], [3.734, 5.467, 22.677], [5.454, 0.499, 22.666], [3.158, 2.486, 22.675], [-1.429, 6.459, 22.668], [0.292, 1.492, 22.67], [-2.001, 3.478, 22.667], [1.437, 2.82, 22.669], [4.303, 3.813, 22.667], [2.011, 5.8, 22.668], [3.728, 0.832, 22.67], [-0.857, 4.806, 22.675], [-3.15, 6.791, 22.667], [6.596, 1.826, 22.674], [2.588, 4.146, 24.446], [-2.573, 5.137, 24.455], [7.172, 0.17, 24.464], [4.877, 2.151, 24.45], [0.294, 6.125, 24.453], [2.007, 1.166, 24.45], [-0.286, 3.15, 24.452]]}}, {"contact_face": "(10-10)", "contact_strains_percent": [-1.4, -4.2], "area_angstrom2": 41.8, "formula": "B40Ge44Sc24", "electron_barrier_eV": 0.61, "hole_barrier_eV": 0.04, "interface_energy_J_per_m2": 1.54, "k_mesh": [4, 4, 1], "largest_force_eV_per_angstrom": 0.078, "relaxation_settled": true, "thickest_mixed_layer_angstrom": 0.0, "contact_atoms": 64, "contact_atoms_over_3.6_angstrom_from_the_semiconductors": 44, "structure_from_the_learned_potential": {"lattice_angstrom": [[0.0, 6.951, 0.0], [-6.02, -3.476, 0.0], [-1.709, -4.197, 39.632]], "species": ["Sc", "Sc", "Sc", "Sc", "B", "B", "B", "B", "B", "B", "B", "B", "Sc", "Sc", "Sc", "Sc", "Ge", "Ge", "Ge", "Ge", "Ge", "Ge", "Ge", "Ge", "Ge", "Ge", "Ge", "Ge", "Ge", "Ge", "Ge", "Ge", "Ge", "Ge", "Ge", "Ge", "Ge", "Ge", "Ge", "Ge", "Ge", "Ge", "Ge", "Ge", "Ge", "Ge", "Ge", "Ge", "Ge", "Ge", "Ge", "Ge", "Ge", "Ge", "Ge", "Ge", "Ge", "Ge", "Ge", "Ge", "Sc", "Sc", "Sc", "Sc", "B", "B", "B", "B", "B", "B", "B", "B", "Sc", "Sc", "Sc", "Sc", "B", "B", "B", "B", "B", "B", "B", "B", "Sc", "Sc", "Sc", "Sc", "B", "B", "B", "B", "B", "B", "B", "B", "Sc", "Sc", "Sc", "Sc", "B", "B", "B", "B", "B", "B", "B", "B"], "cartesian_positions_angstrom": [[-4.035, 3.626, -15.723], [-1.026, 5.364, -15.723], [-5.545, -0.728, -15.711], [-2.519, 1.019, -15.71], [-4.786, 1.446, -14.808], [-3.283, -1.158, -14.794], [-1.776, 3.185, -14.779], [-0.276, 0.585, -14.748], [-4.029, 0.144, -14.032], [-2.524, 4.488, -14.019], [-5.541, 2.761, -14.014], [-1.022, 1.886, -13.878], [-0.229, 4.108, -12.952], [-3.35, 2.3, -12.943], [-4.702, -2.018, -12.846], [-1.833, -0.359, -12.837], [-1.051, 1.932, -11.542], [-5.496, 2.714, -11.09], [-4.138, 0.251, -11.087], [-2.344, 4.18, -11.07], [-5.947, 3.408, -8.676], [-2.013, 3.543, -8.649], [-4.021, 0.012, -8.623], [-1.97, 1.162, -7.871], [-4.013, 4.642, -7.777], [-6.014, 1.151, -7.751], [-2.007, 1.158, -5.325], [-4.013, -2.317, -5.325], [0.0, 4.634, -5.325], [0.0, 2.317, -4.506], [-2.007, 5.793, -4.506], [-4.013, 2.317, -4.506], [0.0, 2.317, -2.048], [-2.007, -1.158, -2.048], [-4.013, 2.317, -2.048], [-4.013, 0.0, -1.229], [0.0, 6.951, -1.229], [-2.007, 3.476, -1.229], [-4.013, 0.0, 1.229], [0.0, 0.0, 1.229], [-2.007, 3.476, 1.229], [-2.007, 1.158, 2.048], [-4.013, 4.634, 2.048], [0.0, 4.634, 2.048], [-2.007, 1.158, 4.506], [-4.013, -2.317, 4.506], [0.0, 4.634, 4.506], [0.0, 2.317, 5.325], [-2.007, 5.793, 5.325], [-4.013, 2.317, 5.325], [-0.004, 2.328, 7.75], [-2.003, -1.163, 7.776], [-4.049, 2.319, 7.868], [-1.996, 3.467, 8.623], [-4.003, -0.062, 8.641], [-0.07, 0.073, 8.681], [-3.688, -0.69, 11.058], [-1.896, 3.236, 11.085], [-0.536, 0.767, 11.088], [-4.975, 1.552, 11.547], [-4.185, 3.846, 12.836], [-1.317, 5.506, 12.85], [-2.668, 1.187, 12.944], [-5.787, -0.623, 12.955], [-4.992, 1.596, 13.878], [-0.469, 0.723, 14.018], [-3.487, -1.004, 14.022], [-1.982, 3.34, 14.036], [-5.74, 2.895, 14.748], [-4.24, 0.297, 14.778], [-2.733, 4.639, 14.795], [-1.23, 2.035, 14.808], [-3.497, 2.467, 15.71], [-0.47, 4.214, 15.711], [-1.981, -0.14, 15.723], [-4.989, -1.878, 15.723], [-5.74, 2.898, 16.643], [-2.731, 4.636, 16.664], [-1.229, 2.034, 16.665], [-4.239, 0.299, 16.648], [-0.473, 0.726, 17.541], [-3.486, -1.006, 17.542], [-1.98, 3.336, 17.546], [-4.99, 1.599, 17.539], [-2.734, 1.165, 18.453], [-5.743, -0.572, 18.453], [-4.239, 3.772, 18.451], [-1.228, 5.51, 18.451], [-0.474, 0.729, 19.364], [-3.484, -1.009, 19.364], [-1.98, 3.336, 19.365], [-4.99, 1.599, 19.363], [-1.227, 2.034, 20.27], [-4.237, 0.295, 20.27], [-2.732, 4.639, 20.271], [-5.742, 2.901, 20.268], [-3.485, 2.469, 21.182], [-0.476, 4.206, 21.182], [-4.99, -1.876, 21.179], [-1.981, -0.139, 21.179], [-1.228, 2.035, 22.094], [-4.236, 0.292, 22.091], [-2.731, 4.638, 22.095], [-5.742, 2.901, 22.089], [-1.981, 3.339, 22.991], [-4.991, 1.6, 22.97], [-3.482, -1.012, 22.986], [-0.473, 0.727, 22.969]]}, "structure_relaxed_in_r2scan": {"lattice_angstrom": [[0.0, 6.951, 0.0], [-6.02, -3.476, 0.0], [-1.71, -4.19, 39.582]], "species": ["Sc", "Sc", "Sc", "Sc", "B", "B", "B", "B", "B", "B", "B", "B", "Sc", "Sc", "Sc", "Sc", "Ge", "Ge", "Ge", "Ge", "Ge", "Ge", "Ge", "Ge", "Ge", "Ge", "Ge", "Ge", "Ge", "Ge", "Ge", "Ge", "Ge", "Ge", "Ge", "Ge", "Ge", "Ge", "Ge", "Ge", "Ge", "Ge", "Ge", "Ge", "Ge", "Ge", "Ge", "Ge", "Ge", "Ge", "Ge", "Ge", "Ge", "Ge", "Ge", "Ge", "Ge", "Ge", "Ge", "Ge", "Sc", "Sc", "Sc", "Sc", "B", "B", "B", "B", "B", "B", "B", "B", "Sc", "Sc", "Sc", "Sc", "B", "B", "B", "B", "B", "B", "B", "B", "Sc", "Sc", "Sc", "Sc", "B", "B", "B", "B", "B", "B", "B", "B", "Sc", "Sc", "Sc", "Sc", "B", "B", "B", "B", "B", "B", "B", "B"], "cartesian_positions_angstrom": [[-4.031, 3.618, -15.67], [-1.024, 5.354, -15.674], [-5.545, -0.729, -15.662], [-2.525, 1.013, -15.66], [-4.785, 1.446, -14.769], [-3.278, -1.164, -14.768], [-1.768, 3.18, -14.741], [-0.275, 0.583, -14.713], [-4.031, 0.131, -13.992], [-2.534, 4.479, -13.977], [-5.546, 2.758, -13.964], [-1.021, 1.878, -13.844], [-0.228, 4.104, -12.931], [-3.328, 2.3, -12.921], [-4.704, -2.021, -12.823], [-1.837, -0.356, -12.805], [-1.013, 1.936, -11.538], [-5.541, 2.697, -11.097], [-4.042, 0.282, -11.077], [-2.355, 4.214, -11.053], [-5.971, 3.405, -8.682], [-2.036, 3.545, -8.646], [-4.04, -0.002, -8.612], [-1.983, 1.155, -7.886], [-4.025, 4.626, -7.773], [-6.023, 1.148, -7.758], [-2.007, 1.158, -5.325], [-4.013, -2.317, -5.325], [0.0, 4.634, -5.325], [0.0, 2.317, -4.506], [-2.007, 5.793, -4.506], [-4.013, 2.317, -4.506], [0.0, 2.317, -2.048], [-2.007, -1.158, -2.048], [-4.013, 2.317, -2.048], [-4.013, 0.0, -1.229], [0.0, 6.951, -1.229], [-2.007, 3.476, -1.229], [-4.013, 0.0, 1.229], [0.0, 0.0, 1.229], [-2.007, 3.476, 1.229], [-2.007, 1.158, 2.048], [-4.013, 4.634, 2.048], [0.0, 4.634, 2.048], [-2.007, 1.158, 4.506], [-4.013, -2.317, 4.506], [0.0, 4.634, 4.506], [0.0, 2.317, 5.325], [-2.007, 5.793, 5.325], [-4.013, 2.317, 5.325], [0.007, 2.333, 7.759], [-1.992, -1.146, 7.775], [-4.032, 2.326, 7.888], [-1.975, 3.483, 8.617], [-3.98, -0.063, 8.651], [-0.045, 0.076, 8.686], [-3.67, -0.735, 11.061], [-1.968, 3.198, 11.083], [-0.474, 0.782, 11.102], [-5.002, 1.544, 11.553], [-4.176, 3.836, 12.82], [-1.311, 5.502, 12.84], [-2.685, 1.18, 12.935], [-5.788, -0.625, 12.949], [-4.993, 1.602, 13.861], [-0.468, 0.723, 13.984], [-3.48, -0.999, 13.996], [-1.983, 3.349, 14.011], [-5.738, 2.898, 14.731], [-4.245, 0.3, 14.759], [-2.736, 4.645, 14.788], [-1.228, 2.034, 14.79], [-3.488, 2.467, 15.68], [-0.469, 4.21, 15.682], [-1.983, -0.137, 15.69], [-4.99, -1.874, 15.694], [-5.741, 2.897, 16.614], [-2.735, 4.643, 16.637], [-1.229, 2.032, 16.633], [-4.242, 0.306, 16.624], [-0.474, 0.729, 17.514], [-3.487, -1.002, 17.52], [-1.981, 3.338, 17.521], [-4.99, 1.6, 17.52], [-2.733, 1.165, 18.426], [-5.743, -0.571, 18.425], [-4.237, 3.771, 18.425], [-1.23, 5.51, 18.423], [-0.477, 0.728, 19.356], [-3.485, -1.004, 19.356], [-1.981, 3.337, 19.358], [-4.989, 1.6, 19.355], [-1.226, 2.037, 20.25], [-4.238, 0.293, 20.25], [-2.735, 4.64, 20.25], [-5.742, 2.904, 20.248], [-3.486, 2.47, 21.18], [-0.474, 4.206, 21.182], [-4.99, -1.876, 21.178], [-1.98, -0.14, 21.18], [-1.229, 2.036, 22.09], [-4.237, 0.292, 22.084], [-2.733, 4.641, 22.084], [-5.743, 2.903, 22.083], [-1.983, 3.344, 22.991], [-4.989, 1.598, 22.967], [-3.482, -1.016, 22.98], [-0.476, 0.733, 22.972]]}}], "notes_on_the_results": {"notes": ["at electron barriers under 0.28 eV the Fermi level is inside r²SCAN's own conduction band, whose electrons may hold the barrier up", "the search could add or remove atoms at the chemical potentials given, as if from a reservoir, and the interface energy includes what that gained; had the two crystals been their only source, with pure elements left over, the same cells would give 2.93 J/m², or less if those elements reacted in turn"]}, "run_times": ["structure search with the learned potential PET-MAD, 5 runs (108 to 265 atoms): 314 to 1,512 s each on 16 vCPUs (AMD EPYC, Intel Xeon).", "r²SCAN relaxation in our DFT code (265 atoms): 190 s on 60 vCPUs (AMD EPYC).", "r²SCAN single point in our DFT code (265 atoms): 898 s on 60 vCPUs (AMD EPYC).", "r²SCAN relaxation in our DFT code, 2 runs (108 to 155 atoms): 77 to 107 s each on 16 vCPUs (AMD EPYC, Intel Xeon).", "r²SCAN single point in our DFT code, 2 runs (108 to 155 atoms): 135 to 184 s each on 16 vCPUs (AMD EPYC, Intel Xeon)."]}